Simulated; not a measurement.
{"material": "amorphous SiO₂/largely crystalline HfO₂ with an oxide layer of 75% Ge and 25% Ca", "family": "dipole layers between amorphous silica and largely crystalline hafnia", "design": {"dopant": "Ge", "codopant": "Ca", "share": 25}, "added_cations_1e14_per_cm2": {"Ca": 1.81, "Ge": 5.44}, "method": "Learned potentials made this structure. NEP89 quenched the two films, and PET-MAD relaxed them, and then, with every mass set to 25 u, melted the middle of the stack at 5000 K, held it at 3200 K for 4.5 ps, cooled it to 1400 K in 9 ps and then to 100 K, and relaxed it. r²SCAN at 500 eV (PAW, Γ point, dipole correction) then relaxed it for up to 12 steps, towards 0.12 eV/Å. Atoms tagged 0 stayed where the potentials put them, and those tagged 2 moved as one body. The undoped stacks' and crystalline oxides' values were calculated beforehand in the DFT code, with the same PAW files. A threshold shift is the vacuum step of a blank, which is the same stack with a layer of HfO₂, less this stack's.", "check_against_measurements": "This method missed its check: for six elements, differences between mean shifts were 0.32 V off, where 0.25 was allowed and predicting no change gives 0.44. That supports a large change's direction, and not its size. The other quantities are unchecked. No measured shift was compared for Ca. No measured shift was compared for Ge.", "limits": "There is no silicon channel, gate metal or fixed charge, and the layer was put at the interface by hand. The potentials have no explicit long-range electrostatics. PET-MAD's energies favour large dipoles more than r²SCAN's do, so it probably exaggerates differences between layers. The slab's free faces can set its gap. The melt's height is fixed by an assumed volume for each oxide, which the added thickness mostly repeats.", "note": "This is one small glass. Its step scatters from glass to glass by 0.6 to 1.2 V, depending on the layer, so only the mean of many is a prediction. A state's shares are as the DFT code divides it among the atoms, and another division would give other shares.", "zero_of_the_shifts": "The blank only adds HfO₂ to HfO₂, which should shift nothing, yet its vacuum step lies 0.26 ± 0.05 V from that of the stack with no layer, for an unknown cause. So the zero of these shifts is unsure by about that much, and those from the blank were mostly more negative than the measured ones. This layer's mean shift is negative from the blank and positive from the stack with no layer, so the calculation doesn't show which way it moves a threshold.", "threshold_shift_of_all_cells_V": {"mean": -0.26, "standard_error": 0.087, "cells": 128, "mean_from_the_stack_with_no_layer": 0.005}, "r2SCAN": {"vacuum_step_hafnia_less_silica_eV": -1.224, "slab_gap_eV": 4.045, "highest_filled_state_shares": {"O": 0.95, "Si": 0.0, "Hf": 0.04, "Ge": 0.01, "Ca": 0.0}, "lowest_empty_state_shares": {"O": 0.61, "Si": 0.06, "Hf": 0.08, "Ge": 0.23, "Ca": 0.02}, "threshold_shift_V": 0.133, "largest_force_left_eV_per_angstrom": 0.109, "dopants": {"Ca": {"effective_coordination_number": 5.1, "oxygen_bond_angstrom": 2.372, "share_of_its_oxygens_on_Si": 0.44, "share_of_its_oxygens_on_Hf": 0.56}, "Ge": {"effective_coordination_number": 3.94, "oxygen_bond_angstrom": 1.755, "share_of_its_oxygens_on_Si": 0.45, "share_of_its_oxygens_on_Hf": 0.5}}, "Si_O_Si_bridges": 41, "oxygens_on_one_Si": 15, "O_O_bonds": 0}, "structure_from_the_learned_potentials": {"cell_angstrom": [10.5, 10.5, 29.0], "elements": "O O O Si O O Si Si O O O O O O Si O O Si Si O O O Si O O Si Si Si Si O O O Si Si O O O O O O O O O Si O Si O O O O O O Si Si Si O Si O Si O Si O O Si O Si Si O O O O O O O Hf Hf O O O Hf O O O Hf O Hf Hf O O O O Hf O Hf O O Hf O Hf O Hf O O Hf O Hf O O O O O O Hf O O O O Hf Hf Hf O O O O O Hf O Hf O O O Hf Hf Hf O O Hf O Hf O O O O O O Ge O Ca O O O Ge O O O O O Ge O Ge O Ge Ge Ca O O", "tags": "0101010001001100011110011111000000101000011100110011001110000000111100112121111221111222211111112111122221221222211122112221111212112112212211211111111111111111111111", "positions_angstrom": [[1.491, 1.993, 8.753], [2.2, 4.078, 10.22], [9.067, 2.102, 5.247], [6.67, 9.02, 10.656], [9.126, 8.83, 7.404], [3.079, 8.223, 12.606], [10.117, 4.784, 8.129], [3.852, 3.66, 6.416], [1.049, 8.034, 7.471], [5.46, 8.253, 9.902], [8.272, 7.332, 5.404], [5.706, 0.946, 7.974], [7.286, 2.054, 9.785], [0.31, 10.109, 9.07], [5.2, 6.271, 7.03], [8.322, 10.027, 5.209], [3.523, 3.583, 7.976], [0.65, 1.026, 9.779], [0.976, 10.499, 18.728], [2.273, 0.676, 19.75], [8.383, 1.257, 12.171], [2.605, 4.09, 5.504], [10.39, 8.672, 8.407], [1.5, 0.842, 11.171], [9.343, 6.378, 11.889], [8.442, 2.257, 10.896], [7.926, 0.854, 13.657], [0.976, 4.85, 10.88], [1.323, 4.971, 5.878], [8.034, 4.657, 5.601], [4.728, 7.453, 6.024], [4.507, 6.543, 8.478], [7.152, 0.854, 8.725], [3.943, 8.838, 6.32], [2.76, 8.062, 10.089], [4.949, 4.838, 6.326], [10.298, 4.867, 9.73], [9.481, 3.463, 7.424], [6.614, 1.457, 5.528], [8.233, 0.871, 7.506], [0.058, 4.29, 5.138], [7.285, 10.01, 9.558], [2.222, 9.479, 18.106], [4.061, 7.953, 9.129], [1.112, 4.947, 7.506], [1.286, 8.006, 5.859], [9.827, 1.878, 10.159], [3.613, 2.044, 10.391], [4.82, 10.1, 5.894], [6.773, 6.34, 7.292], [8.173, 3.782, 11.368], [9.945, 7.671, 9.584], [9.26, 3.594, 5.807], [5.319, 1.043, 6.384], [2.769, 2.911, 9.254], [2.996, 0.828, 16.192], [2.841, 1.573, 11.795], [9.29, 6.03, 7.489], [9.034, 8.709, 5.78], [0.013, 8.662, 5.13], [8.076, 6.075, 6.408], [2.578, 8.879, 5.47], [1.52, 6.485, 5.381], [8.101, 0.973, 5.883], [8.043, 8.384, 11.244], [1.966, 7.783, 11.481], [9.552, 7.779, 11.152], [0.472, 8.455, 11.731], [3.565, 8.89, 7.899], [4.25, 2.17, 5.988], [5.852, 9.63, 11.906], [8.834, 1.466, 14.916], [6.911, 5.385, 23.163], [2.118, 3.756, 19.551], [4.199, 5.622, 23.263], [4.173, 9.73, 19.395], [7.728, 3.711, 16.456], [3.024, 5.81, 17.876], [5.139, 9.204, 14.423], [4.316, 1.72, 23.302], [8.223, 0.271, 23.305], [10.108, 9.655, 17.892], [5.394, 6.358, 16.419], [8.654, 9.982, 19.442], [4.278, 1.212, 18.573], [6.981, 7.313, 22.477], [1.417, 3.578, 21.694], [5.278, 7.335, 23.696], [10.497, 3.503, 23.282], [6.36, 5.92, 18.992], [2.31, 6.454, 20.249], [6.999, 5.35, 15.409], [6.993, 6.958, 14.129], [9.517, 2.539, 19.31], [8.399, 1.193, 20.892], [5.296, 4.219, 15.013], [9.574, 9.093, 23.098], [5.46, 3.563, 19.908], [1.161, 5.664, 18.826], [4.67, 7.74, 19.217], [3.789, 4.966, 16.16], [8.04, 8.071, 23.87], [8.326, 6.195, 21.332], [9.19, 5.122, 22.857], [5.706, 1.969, 21.87], [2.724, 2.39, 17.997], [2.73, 2.129, 22.221], [4.91, 5.41, 21.448], [0.092, 10.242, 20.115], [2.345, 5.035, 22.7], [2.994, 0.012, 23.462], [8.498, 9.026, 21.388], [6.401, 3.891, 21.715], [9.98, 4.337, 18.555], [3.293, 9.428, 21.183], [4.415, 3.757, 17.785], [10.273, 6.782, 23.343], [4.189, 8.949, 22.932], [4.441, 5.361, 19.352], [6.071, 2.021, 18.649], [4.647, 3.67, 23.777], [5.507, 0.03, 23.423], [8.034, 3.31, 22.761], [7.83, 8.332, 18.72], [9.975, 6.913, 19.073], [8.397, 5.653, 19.255], [0.779, 6.754, 17.112], [9.401, 1.814, 22.639], [7.998, 3.761, 20.083], [0.222, 0.365, 23.25], [6.203, 0.132, 19.718], [6.116, 7.686, 17.751], [6.843, 0.13, 21.797], [9.434, 7.837, 17.117], [6.091, 1.577, 16.68], [2.892, 7.363, 23.158], [1.703, 0.233, 21.729], [10.27, 7.873, 15.199], [1.309, 6.84, 21.951], [5.814, 8.784, 21.529], [0.179, 2.127, 21.017], [0.123, 5.139, 21.232], [0.851, 8.809, 22.066], [2.175, 5.758, 14.92], [2.627, 8.444, 15.458], [9.053, 4.791, 12.479], [0.248, 4.163, 12.211], [1.163, 3.658, 14.315], [0.676, 1.566, 18.128], [4.751, 9.298, 17.301], [8.21, 1.335, 18.4], [6.857, 8.611, 14.609], [2.469, 3.352, 16.177], [7.394, 8.692, 16.273], [3.703, 0.477, 12.703], [1.639, 6.201, 11.46], [6.563, 1.691, 14.096], [7.39, 2.204, 15.711], [7.871, 9.756, 13.752], [3.19, 9.657, 16.564], [2.629, 2.655, 12.967], [4.39, 9.375, 12.845], [1.368, 7.213, 15.501], [4.308, 1.968, 14.651], [8.583, 4.638, 14.107], [8.091, 6.257, 17.094]]}, "structure_after_r2SCAN": {"cell_angstrom": [10.5, 10.5, 29.0], "elements": "O O O Si O O Si Si O O O O O O Si O O Si Si O O O Si O O Si Si Si Si O O O Si Si O O O O O O O O O Si O Si O O O O O O Si Si Si O Si O Si O Si O O Si O Si Si O O O O O O O Hf Hf O O O Hf O O O Hf O Hf Hf O O O O Hf O Hf O O Hf O Hf O Hf O O Hf O Hf O O O O O O Hf O O O O Hf Hf Hf O O O O O Hf O Hf O O O Hf Hf Hf O O Hf O Hf O O O O O O Ge O Ca O O O Ge O O O O O Ge O Ge O Ge Ge Ca O O", "tags": "0101010001001100011110011111000000101000011100110011001110000000111100112121111221111222211111112111122221221222211122112221111212112112212211211111111111111111111111", "positions_angstrom": [[1.491, 1.993, 8.753], [2.181, 4.094, 10.201], [9.067, 2.102, 5.247], [6.657, 9.017, 10.615], [9.126, 8.83, 7.404], [3.078, 8.242, 12.523], [10.117, 4.784, 8.129], [3.852, 3.66, 6.416], [1.049, 8.034, 7.471], [5.413, 8.255, 9.912], [8.272, 7.332, 5.404], [5.706, 0.946, 7.974], [7.264, 2.019, 9.818], [0.295, 10.113, 9.063], [5.2, 6.271, 7.03], [8.322, 10.027, 5.209], [3.523, 3.583, 7.976], [0.633, 1.032, 9.763], [0.852, 10.494, 18.563], [2.134, 0.707, 19.572], [8.467, 1.236, 12.164], [2.605, 4.09, 5.504], [10.39, 8.672, 8.407], [1.482, 0.834, 11.148], [9.332, 6.366, 11.883], [8.445, 2.246, 10.896], [7.918, 0.784, 13.606], [0.956, 4.85, 10.876], [1.323, 4.971, 5.878], [8.034, 4.657, 5.601], [4.728, 7.453, 6.024], [4.507, 6.543, 8.478], [7.152, 0.854, 8.725], [3.943, 8.838, 6.32], [2.698, 8.015, 10.035], [4.949, 4.838, 6.326], [10.28, 4.872, 9.727], [9.481, 3.463, 7.424], [6.614, 1.457, 5.528], [8.233, 0.871, 7.506], [0.058, 4.29, 5.138], [7.289, 9.976, 9.503], [2.102, 9.457, 17.977], [4.032, 7.94, 9.126], [1.112, 4.947, 7.506], [1.286, 8.006, 5.859], [9.819, 1.907, 10.118], [3.598, 2.058, 10.388], [4.82, 10.1, 5.894], [6.773, 6.34, 7.292], [8.154, 3.765, 11.367], [9.95, 7.662, 9.577], [9.26, 3.594, 5.807], [5.319, 1.043, 6.384], [2.76, 2.92, 9.252], [2.905, 0.809, 16.096], [2.815, 1.568, 11.777], [9.29, 6.03, 7.489], [9.034, 8.709, 5.78], [0.013, 8.662, 5.13], [8.076, 6.075, 6.408], [2.578, 8.879, 5.47], [1.52, 6.485, 5.381], [8.101, 0.973, 5.883], [8.009, 8.342, 11.198], [1.936, 7.773, 11.452], [9.531, 7.765, 11.141], [0.448, 8.447, 11.721], [3.565, 8.89, 7.899], [4.25, 2.17, 5.988], [5.85, 9.705, 11.834], [8.775, 1.361, 14.919], [6.79, 5.388, 23.001], [2.033, 3.756, 19.412], [4.077, 5.625, 23.101], [4.116, 9.696, 19.263], [7.567, 3.617, 16.422], [2.958, 5.796, 17.72], [5.136, 9.121, 14.318], [4.194, 1.722, 23.14], [8.101, 0.273, 23.143], [9.992, 9.635, 17.735], [5.335, 6.315, 16.291], [8.529, 9.958, 19.28], [4.206, 1.199, 18.484], [6.859, 7.315, 22.315], [1.295, 3.581, 21.532], [5.156, 7.338, 23.534], [10.375, 3.505, 23.12], [6.278, 5.904, 18.844], [2.185, 6.466, 20.087], [6.937, 5.283, 15.32], [6.964, 6.877, 14.011], [9.416, 2.522, 19.138], [8.281, 1.188, 20.727], [5.23, 4.174, 14.888], [9.452, 9.096, 22.936], [5.348, 3.552, 19.768], [1.083, 5.652, 18.657], [4.588, 7.721, 19.083], [3.714, 4.936, 16.023], [7.918, 8.073, 23.708], [8.204, 6.198, 21.17], [9.068, 5.125, 22.695], [5.585, 1.972, 21.708], [2.636, 2.356, 17.903], [2.608, 2.132, 22.059], [4.788, 5.412, 21.286], [-0.037, 10.255, 19.951], [2.223, 5.038, 22.538], [2.872, 0.014, 23.3], [8.377, 9.029, 21.226], [6.279, 3.894, 21.553], [9.906, 4.318, 18.403], [3.173, 9.449, 21.017], [4.347, 3.719, 17.64], [10.151, 6.785, 23.181], [4.067, 8.952, 22.77], [4.361, 5.34, 19.203], [5.986, 2.026, 18.492], [4.525, 3.672, 23.615], [5.385, 0.033, 23.261], [7.912, 3.312, 22.599], [7.744, 8.284, 18.575], [9.898, 6.896, 18.917], [8.321, 5.636, 19.111], [0.7, 6.739, 16.954], [9.279, 1.817, 22.477], [7.89, 3.745, 19.908], [0.1, 0.367, 23.088], [6.144, 0.101, 19.544], [6.027, 7.661, 17.609], [6.721, 0.132, 21.635], [9.352, 7.807, 16.965], [5.944, 1.483, 16.535], [2.771, 7.365, 22.996], [1.581, 0.236, 21.567], [10.167, 7.819, 15.035], [1.187, 6.843, 21.789], [5.692, 8.786, 21.367], [0.057, 2.135, 20.857], [-0.007, 5.137, 21.074], [0.729, 8.812, 21.904], [2.104, 5.733, 14.784], [2.506, 8.45, 15.302], [9.033, 4.781, 12.464], [0.22, 4.142, 12.185], [1.072, 3.597, 14.29], [0.553, 1.557, 17.956], [4.635, 9.256, 17.159], [8.099, 1.329, 18.218], [6.844, 8.534, 14.474], [2.383, 3.339, 16.09], [7.337, 8.641, 16.145], [3.69, 0.474, 12.662], [1.616, 6.191, 11.48], [6.548, 1.624, 13.998], [7.311, 2.099, 15.654], [7.872, 9.683, 13.638], [3.066, 9.63, 16.442], [2.571, 2.635, 12.946], [4.393, 9.382, 12.762], [1.276, 7.185, 15.341], [4.279, 1.948, 14.606], [8.587, 4.581, 14.096], [8.024, 6.198, 16.954]]}, "run_times": ["melt and quench of 2 cells with the learned potential PET-MAD, 64 runs (166 atoms): 2,285 to 4,811 s each on 4 vCPUs (AMD EPYC, Intel Xeon).", "r²SCAN relaxation, 128 runs (166 atoms): 95 to 694 s each on 16 vCPUs (AMD EPYC, Intel Xeon).", "HSE06 single point, 4 runs (166 atoms): 393 to 558 s each on 16 vCPUs (AMD EPYC)."]}